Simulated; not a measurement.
{"formula": "W3Te4Se2", "space_group": "P-6m2", "property": "piezoelectric response", "method": {"name": "r²SCAN+rVV10, from the Berry phases and stresses of strained cells, the Born charges and the vibrations at Γ, at 0 K, with the response to a field in r²SCAN", "program": "dft", "known_error": "In our tests of r²SCAN on three crystals like wurtzite, d₃₃ was 2 to 20% from the measured one, and a soft crystal's coefficients, or those whose electrons' and atoms' parts largely cancel, can be much further off."}, "notes": ["The coefficients are the independent ones of one domain, in Voigt's notation, with x along a and y in the plane of a and b. e is for a held strain, and d for a free crystal. Both change sign in the inverted crystal.", "The values leave out spin–orbit coupling.", "The remaining notes are on the crystal's structure and ground state.", "The ground state's two gaps alone don't show whether spin–orbit coupling has inverted the bands.", "With spin–orbit coupling a gap in r²SCAN+rVV10 is usually too narrow, unless the bands are inverted, so it needn't be nearer the real one than the gap without."], "caution": "Some of these results are doubtful; see the notes after them.", "structure": {"cell": {"a": 3.451, "c": 21.527}, "sites": [["W", "1a", 0, 0, 0], ["W", "2h", "1/3", "2/3", 0.3166], ["Te", "2g", 0, 0, 0.2314], ["Te", "2g", 0, 0, 0.4018], ["Se", "2h", "1/3", "2/3", 0.075]], "relaxed_in": "r²SCAN+rVV10", "starting_structure": "a calculated one from the Alexandria database"}, "values": {"largest_longitudinal_e_C_per_m2": null, "largest_longitudinal_d_pC_per_N": null, "largest_shear_d_pC_per_N": null, "size_of_hydrostatic_d_pC_per_N": null, "largest_longitudinal_g_mV_m_per_N": null, "largest_thickness_coupling_k2_percent": null, "largest_shear_thickness_coupling_k2_percent": null, "largest_clamped_film_e31f_C_per_m2": null, "largest_harvesting_figure_GPa": null, "e_C_per_m2": null, "d_pC_per_N": null}, "ground_state": {"method": "r²SCAN+rVV10", "program": "dft", "energy_above_hull_meV_per_atom": 62, "magnetic_order": "none"}, "notes_on_the_results": {"notes": ["No reliable coefficients were found. With the atoms free, the lowest eigenvalue of the elastic constants, which counts a shear's constant twice, is −174.0 GPa, and still −12.9 GPa with the vibrations and strains stiffened by their likely error, so in this method the structure is mechanically unstable. The lowest eigenvalue belongs to the strain ε₄, with x along a and y in the plane of a and b. What the strained cells gave in r²SCAN+rVV10 follows. Those numbers are for a cell that is held in this shape, and don't count as results. Elastic constants, with the atoms free and no field: C₁₁ = 155, C₁₂ = 28.0, C₁₃ = 8.4, C₃₃ = 41.0 and C₄₄ = −87.0 GPa. Piezoelectric stress coefficient, with x along a and y in the plane of a and b: e₂₂ = 0.17 C/m².", "The lowest vibration at Γ, at 5 cm⁻¹, is too near zero to tell whether the crystal would distort.", "The remaining notes are on the crystal's structure and ground state.", "In r²SCAN+rVV10, a gap as narrow as this crystal's is often half the real one, or less."]}, "run_times": {"this_property": ["r²SCAN+rVV10 finite-difference Γ-point phonons with their ground state (9 atoms, 242 k-points): 94 s on 16 vCPUs (AMD EPYC).", "r²SCAN DFPT permittivity and Born charges with their ground state (9 atoms, 242 k-points, 1,600-point k-mesh for the field's response in a reduced basis): 3.3 min on 16 vCPUs (AMD EPYC).", "r²SCAN+rVV10 single point with Berry-phase polarisation, 3 runs (9 atoms, 507 k-points): 3.9 to 4.7 min each on 4 vCPUs (Intel Xeon), summing to 13 min.", "r²SCAN+rVV10 single point with Berry-phase polarisation, 2 runs (9 atoms, 507 k-points): 2.0 to 2.7 min each on 16 vCPUs (Intel Xeon).", "Together these used 3.4 vCPU-hours."]}}